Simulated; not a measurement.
{"formula": "Ti2VGa3", "space_group": "Immm", "property": "magnetic ordering temperature, exchange couplings and magnons", "method": {"name": "r²SCAN linear response, with a classical Monte Carlo", "program": "The DFT code and UppASD 6.0.2"}, "notes": ["The spins are turned slightly, with all the electrons free to relax, and the energy is mapped on E = −Σ J e·e over pairs of unit vectors, so a positive J favours parallel spins.", "The Curie–Weiss temperature is much rougher than an ordering temperature, and can have the wrong sign where couplings compete.", "A coupling's neighbours are the number of such pairs that an atom of its first site has, on average."], "caution": "Some of these results are doubtful; see the notes after them.", "structure": {"cell": {"a": 3.605, "b": 3.874, "c": 13.465}, "sites": [["Ti", "4i", 0, 0, 0.1621], ["V", "2b", 0, 0.5, 0.5], ["Ga", "2d", 0.5, 0, 0.5], ["Ga", "4i", 0, 0, 0.3588]], "relaxed_in": "r²SCAN", "starting_structure": "a calculated one from the Alexandria database"}, "values": {"neel_temperature_K": 225, "mean_field_temperature_K": 364, "curie_weiss_temperature_K": -238, "model_keeps_the_order": true, "magnon_bandwidth_meV": 324, "fastest_magnon_speed_km_per_s": 140, "mean_spins_with_what_they_induce_μB": {"V": 0.67}, "chief_couplings": [{"pair": "V–V", "distance_Å": 3.61, "neighbours": 2, "spins": "parallel", "J_meV": 5.4}, {"pair": "V–V", "distance_Å": 3.87, "neighbours": 2, "spins": "opposed", "J_meV": -26.0}, {"pair": "V–V", "distance_Å": 5.29, "neighbours": 4, "spins": "opposed", "J_meV": -7.3}, {"pair": "V–V", "distance_Å": 7.21, "neighbours": 2, "spins": "parallel", "J_meV": 1.2}, {"pair": "V–V", "distance_Å": 7.23, "neighbours": 8, "spins": "half opposed", "J_meV": 1.3}, {"pair": "V–V", "distance_Å": 8.85, "neighbours": 8, "spins": "half opposed", "J_meV": -0.6}]}, "ground_state": {"method": "r²SCAN", "program": "dft", "energy_above_hull_meV_per_atom": 60, "magnetic_order": "antiferromagnetic"}, "notes_on_the_results": {"notes": ["In this calculation it is a metal. The moment on Ti (0.26 μB) counts as induced, and not as a spin. Induced moments are by Hirshfeld's partitioning.", "All of one atom's couplings add up to: V +94.9 meV. In such a sum each counts as positive where it favours this order. The model fades them out between 12 and 24 Å, and each sum is of the faded ones, though the chief couplings are given whole. In the model, parallel spins lie 78 meV per spin above this order, with the structure held.", "In the model this order is stable against every small turn, so no spiral, canting or other order lies lower.", "Moments this small change their size as they turn, which the model leaves out, so the temperatures may be wrong by a factor of two or more.", "The magnons are from linear spin-wave theory without anisotropy. The long waves' speed in the slowest direction couldn't be settled. The higher magnons would be broadened by the electrons' spin flips. The model holds these small moments at a fixed size, so its magnons may be far off.", "The response is on a k-mesh of 525 points, with a smearing of 0.1 eV.", "A metal's distant couplings converge slowly. In our test on 142 metals of up to 16 atoms, by the force theorem, a k-mesh 1.5 times as fine, with the couplings faded out by 36 Å, changed the mean-field temperature by a median 1%. It changed those stiffnesses and magnon speeds that we would give as values by a median 3%, and one in ten by over 14%, and it reversed the order's stability against small turns in 9 of the metals.", "The remaining notes are on the crystal's structure and ground state.", "Only some starts reach its moments, and DFT often gives such a metal moments that the real one lacks, so this one's may not be real."]}, "run_times": {"this_property": ["r²SCAN single point (12 atoms, 96 k-points, spin-polarised, light settings): 17 s on 4 vCPUs (Intel Xeon).", "r²SCAN single point with exchange couplings (12 atoms, 525 k-points, spin-polarised): 3.6 min on 16 vCPUs (Intel Xeon).", "UppASD, classical Heisenberg Monte Carlo temperature scan with the model's ground state and spin waves (2 spins and 618 couplings per cell, supercells of some thousands of spins): 5.1 min on 2 vCPUs (AMD EPYC).", "Together these used 69 vCPU-minutes."]}}